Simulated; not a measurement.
{"formula": "YO(NO3)", "space_group": "Pcca", "property": "relaxed structure and formation energy", "method": {"name": "r²SCAN+rVV10", "program": "dft", "known_error": "On layered crystals in our tests, it missed measured formation enthalpies by 0.08 eV per atom and volumes by 1.9% on average. Its competing phases and elements may have used any of our builds. Put on one zero, their energies agreed within 0.13 meV per atom in nine of ten, but about one magnetic run in fifty ended in another state."}, "notes": ["A learned potential took the relaxation's first steps, and DFT finished it. No distortion of lower symmetry was looked for, except any that an order of spins or orbitals brings, so the crystal may be unstable against one.", "The hull is built from a list of measured and predicted phases of these elements, in the same method. Most of those were relaxed by a learned potential and then loosely by DFT, which in a few left the potential's cell as it was.", "In our tests the cohesive energies of 22 transition metals missed by 0.4 eV per atom on average, and a compound carries its elements' errors in proportion.", "A label such as O1 counts that element's sites, in the structure's order.", "The formation energy is relative to hcp Y (ferromagnetic in r²SCAN+rVV10, unlike the real metal; the moments lower that metal by about 40 meV per Y atom), N₂ molecules and O₂ molecules.", "The relaxed crystal is itself among the listed phases, one from the Materials Project.", "The gap in r²SCAN+rVV10 is typically 20 to 30% too narrow, by our tests."], "values": {"formation_energy_eV_per_atom": -1.897, "energy_above_hull_meV_per_atom": 0, "cohesive_energy_eV_per_atom": 5.32, "band_gap_eV": 3.3, "gap_is_direct": false, "least_direct_gap_eV": 3.34, "density_g_per_cm3": 4.06, "volume_Å3_per_atom": 11.37, "magnetic_order": "none", "dimensions_of_bonding": 2, "is_polar": false, "nearest_neighbours_Å": {"N–O": 1.19, "Y–O": 2.2}, "neighbours": {"Y": "8 O (4 at 2.20 to 2.27 and 4 at 2.55 to 2.57 Å)", "N": "3 O (1 at 1.19 and 2 at 1.29 Å)", "O1": "1 N at 1.19 Å", "O2": "4 Y (2 at 2.20 and 2 at 2.27 Å)", "O3": "1 N at 1.29 Å and 2 Y at 2.55 and 2.57 Å"}, "shortest_distances_of_other_pairs_Å": {"Y–Y": 3.54}, "lowest_mixture_of_other_formulas": [{"formula": "Y(NO3)3", "space_group": "P2_1/c", "share_of_atoms": 0.722, "formation_energy_eV_per_atom": -1.084, "structure_is_from": "the Materials Project"}, {"formula": "Y2O3", "space_group": "Ia-3", "share_of_atoms": 0.278, "formation_energy_eV_per_atom": -3.922, "structure_is_from": "the Materials Project"}], "energy_above_that_mixture_meV_per_atom": -24}, "structure": {"cell": {"a": 5.449, "b": 9.185, "c": 5.45}, "sites": [["Y", "4c", 0, 0.1228, 0.25], ["N", "4c", 0, 0.6434, 0.25], ["O", "4c", 0, 0.5136, 0.25], ["O", "4d", 0.25, 0, 0.0105], ["O", "8f", 0.1404, 0.2823, 0.8926]], "relaxed_in": "r²SCAN+rVV10", "before_relaxation": {"source": "a calculated one from the Materials Project", "space_group": "Pcca", "cell": {"a": 5.465, "b": 9.293, "c": 5.468}, "sites": [["Y", "4c", 0, 0.1214, 0.25], ["N", "4c", 0, 0.6461, 0.25], ["O", "4c", 0, 0.5167, 0.25], ["O", "4d", 0.25, 0, 0.0105], ["O", "8f", 0.1409, 0.2802, 0.8925]]}}, "notes_on_the_results": {"notes": ["Through its 8 O, Y shares edges with 8 Y, and corners with 4 N. Through its 3 O, N shares corners with 4 Y.", "The strongest bonds, judged by their lengths, form layers, and the shortest contact between those is O–O at 2.74 Å.", "Only estimates put some other structures of this formula higher, so one may still be lower. They rest partly on a stored DFT result in the DFT code's r²SCAN, shifted by a fit to the scale of the DFT code's r²SCAN+rVV10, and partly on a structure that a learned potential relaxed, and DFT didn't. Of those with another symmetry than this one, the nearest is in space group Aem2, and is estimated to lie about 30 meV per atom higher.", "No moments survive from a start with parallel spins.", "The band gap is indirect, from the zone-boundary point k = (0.5, 0, 0) to a point near k = (0.21, 0, 0). The least direct gap lies at a point near k = (0.32, 0, 0). Here k is in the reciprocal axes of the conventional cell."]}, "run_times": {"relaxation_and_ground_state": ["The learned potential PET-MAD, first guess at the structure, which DFT may not use (24 atoms): 16 s on 4 vCPUs (AMD EPYC).", "r²SCAN+rVV10 single point (24 atoms, 36 k-points, spin-polarised): 17 s on 4 vCPUs (AMD EPYC).", "r²SCAN+rVV10 relaxation, 2 runs (24 atoms): 9 s (150 k-points, 2 steps) and 11 s (36 k-points, 9 steps) on 16 vCPUs (AMD EPYC).", "r²SCAN+rVV10 single point with band energies, 2 runs (24 atoms, 36 k-points): 7 s (bands at 27 k-points) and 11 s (bands at 72 k-points) on 16 vCPUs (AMD EPYC).", "r²SCAN+rVV10 single point with band energies (24 atoms, 36 k-points, bands at 14 k-points): 13 s on 4 vCPUs (AMD EPYC).", "Together these used 13 vCPU-minutes."]}}